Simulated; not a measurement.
{"series": "on β-Si₃N₄(0001) with 6.0 NH₂ and 6.0 NH per nm²: M(NMe₂)₃ binds at N–H and loses NMe₂ as HNMe₂", "what_changes": "the central atom M", "about": "These values are gathered from the members' own records, and the series may have further members that aren't given here. A pair of members is compared in the methods that have both. The methods disagree on it if two put it in opposite orders, each by more than any stated margin, and it's otherwise too close to tell if one is within that margin. Signs are counted likewise. A percentage is null where the mean size is within the margin. Agreement between methods doesn't show that they're right.", "quantities": [{"quantity": "the barrier from the lowest earlier minimum on the surface to the saddle, in eV", "methods_and_checks": ["Plane-wave PAW DFT on slabs in VASP 6.6.1, with no zero-point terms. A learned potential proposed the structures, r²SCAN+rVV10 converged them, and any other method is a single point on those. This sort of step missed our check against measurements. Against 4 measured apparent activation energies, of silanes with silica's OH and of water with Al–CH₃, with zero-point terms added, r²SCAN+rVV10 was off by 0.27 eV on average (31% of their mean size), and too low in 2. On the same structures the error was 0.26 eV (30%) in HSE06-D3(BJ), 0.28 eV (33%) in rev-vdW-DF2, 0.48 eV (56%) in RPBE. Of 5 differences over 0.3 eV between those cases, r²SCAN+rVV10 had the right sign in 3, and was off by 0.45 eV (55%) on average. One reference was measured in supercritical CO₂, and one is our slope through two measured rates. No barrier of a metal precursor, or on a nitride, was checked. As a rough test of energies, one molecule's ligand exchanges in r²SCAN+rVV10 released this share of a whole cycle's measured heat, which includes the film's condensation: 72% for Al₂O₃. These checks, and any counts of repeated searches, are from calculations in our DFT code, another code. On our DFT code's structures for 81 cases, VASP's barriers and energies differed from that code's by a mean 0.016 eV in r²SCAN+rVV10 (1.4% of their mean size), by 0.009 eV or less in HSE06-D3(BJ) and RPBE (under 1%), and by 0.031 eV in rev-vdW-DF2 (3%). In the 38 quickest of 64 cases that were repeated whole, r²SCAN+rVV10's values differed by a median 0.013 eV (1%). But three of those searches ended with another path or site, and had values up to fourfold, or 1.5 eV, apart. RPBE has no dispersion term, so can put a state that dispersion binds, as it does a large adsorbed molecule, far too high. The methods' agreement is therefore also counted without it. A value “on a cluster” is a hybrid's on the slab, corrected to the named method on a cluster that is cut from it, and so isn't independent of that hybrid's."], "members": [{"member": "Al (monomer)", "note": "Its own record lists a doubt. Its largest rise ends at a product far above its lowest.", "r²SCAN+rVV10": 0.59, "HSE06-D3(BJ)": 0.6, "rev-vdW-DF2": 0.53, "RPBE": 0.6, "ωB97M-V on a cluster": 0.73}, {"member": "As", "note": "Its own record lists a doubt.", "r²SCAN+rVV10": 1.31, "HSE06-D3(BJ)": 1.39, "rev-vdW-DF2": 1.18, "RPBE": 1.49, "ωB97M-V on a cluster": 1.48}, {"member": "B", "r²SCAN+rVV10": 2.13, "HSE06-D3(BJ)": 2.12, "rev-vdW-DF2": 2.1, "RPBE": 2.66, "ωB97M-V on a cluster": 2.18}, {"member": "Ga (monomer)", "r²SCAN+rVV10": 0.6, "HSE06-D3(BJ)": 0.6, "rev-vdW-DF2": 0.54, "RPBE": 0.61, "ωB97M-V on a cluster": 0.75}, {"member": "In (monomer)", "r²SCAN+rVV10": 0.5, "HSE06-D3(BJ)": 0.51, "rev-vdW-DF2": 0.45, "RPBE": 0.5, "ωB97M-V on a cluster": 0.64}, {"member": "P", "r²SCAN+rVV10": 1.91, "HSE06-D3(BJ)": 1.98, "rev-vdW-DF2": 1.76, "RPBE": 2.38, "ωB97M-V on a cluster": 2.02}], "agreement": {"margin": 0.03, "all methods but RPBE and ωB97M-V on a cluster": {"on_each_member's_sign": {"agree": 6, "disagree": 0}, "on_each_pair's_order": {"agree": 14, "disagree": 0, "too_close_to_tell": 1}}, "all methods": {"on_each_member's_sign": {"agree": 6, "disagree": 0}, "on_each_pair's_order": {"agree": 14, "disagree": 0, "too_close_to_tell": 1}}, "HSE06-D3(BJ) against r²SCAN+rVV10": {"on_each_member's_sign": {"agree": 6, "disagree": 0}, "on_each_pair's_order": {"agree": 14, "disagree": 0, "too_close_to_tell": 1}, "mean_difference": 0.0267, "mean_absolute_difference_as_percent_of_the_mean_size": 2.6, "mean_absolute_difference_in_changes_between_members_as_percent_of_their_mean_size": 5.1}, "rev-vdW-DF2 against r²SCAN+rVV10": {"on_each_member's_sign": {"agree": 6, "disagree": 0}, "on_each_pair's_order": {"agree": 14, "disagree": 0, "too_close_to_tell": 1}, "mean_difference": -0.08, "mean_absolute_difference_as_percent_of_the_mean_size": 6.8, "mean_absolute_difference_in_changes_between_members_as_percent_of_their_mean_size": 6.6}, "RPBE against r²SCAN+rVV10": {"on_each_member's_sign": {"agree": 6, "disagree": 0}, "on_each_pair's_order": {"agree": 14, "disagree": 0, "too_close_to_tell": 1}, "mean_difference": 0.2, "mean_absolute_difference_as_percent_of_the_mean_size": 17.0, "mean_absolute_difference_in_changes_between_members_as_percent_of_their_mean_size": 32.8}, "ωB97M-V on a cluster against r²SCAN+rVV10": {"on_each_member's_sign": {"agree": 6, "disagree": 0}, "on_each_pair's_order": {"agree": 14, "disagree": 0, "too_close_to_tell": 1}, "mean_difference": 0.127, "mean_absolute_difference_as_percent_of_the_mean_size": 10.8, "mean_absolute_difference_in_changes_between_members_as_percent_of_their_mean_size": 5.6}}}, {"quantity": "the largest rise on the whole way from the reactants to the products, any desorption included, in eV", "methods_and_checks": ["Plane-wave PAW DFT on slabs in VASP 6.6.1, with no zero-point terms. A learned potential proposed the structures, r²SCAN+rVV10 converged them, and any other method is a single point on those. This sort of step missed our check against measurements. Against 4 measured apparent activation energies, of silanes with silica's OH and of water with Al–CH₃, with zero-point terms added, r²SCAN+rVV10 was off by 0.27 eV on average (31% of their mean size), and too low in 2. On the same structures the error was 0.26 eV (30%) in HSE06-D3(BJ), 0.28 eV (33%) in rev-vdW-DF2, 0.48 eV (56%) in RPBE. Of 5 differences over 0.3 eV between those cases, r²SCAN+rVV10 had the right sign in 3, and was off by 0.45 eV (55%) on average. One reference was measured in supercritical CO₂, and one is our slope through two measured rates. No barrier of a metal precursor, or on a nitride, was checked. As a rough test of energies, one molecule's ligand exchanges in r²SCAN+rVV10 released this share of a whole cycle's measured heat, which includes the film's condensation: 72% for Al₂O₃. These checks, and any counts of repeated searches, are from calculations in our DFT code, another code. On our DFT code's structures for 81 cases, VASP's barriers and energies differed from that code's by a mean 0.016 eV in r²SCAN+rVV10 (1.4% of their mean size), by 0.009 eV or less in HSE06-D3(BJ) and RPBE (under 1%), and by 0.031 eV in rev-vdW-DF2 (3%). In the 38 quickest of 64 cases that were repeated whole, r²SCAN+rVV10's values differed by a median 0.013 eV (1%). But three of those searches ended with another path or site, and had values up to fourfold, or 1.5 eV, apart. RPBE has no dispersion term, so can put a state that dispersion binds, as it does a large adsorbed molecule, far too high. The methods' agreement is therefore also counted without it. A value “on a cluster” is a hybrid's on the slab, corrected to the named method on a cluster that is cut from it, and so isn't independent of that hybrid's."], "members": [{"member": "Al (monomer)", "note": "Its own record lists a doubt. Its largest rise ends at a product far above its lowest.", "r²SCAN+rVV10": 1.62, "HSE06-D3(BJ)": 1.51, "rev-vdW-DF2": 1.44, "RPBE": 0.86, "ωB97M-V on a cluster": 1.56}, {"member": "As", "note": "Its own record lists a doubt.", "r²SCAN+rVV10": 1.31, "HSE06-D3(BJ)": 1.39, "rev-vdW-DF2": 1.18, "RPBE": 2.02, "ωB97M-V on a cluster": 1.48}, {"member": "B", "r²SCAN+rVV10": 2.13, "HSE06-D3(BJ)": 2.12, "rev-vdW-DF2": 2.1, "RPBE": 3.13, "ωB97M-V on a cluster": 2.18}, {"member": "Ga (monomer)", "r²SCAN+rVV10": 1.25, "HSE06-D3(BJ)": 1.13, "rev-vdW-DF2": 1.05, "RPBE": 1.1, "ωB97M-V on a cluster": 1.2}, {"member": "In (monomer)", "r²SCAN+rVV10": 0.57, "HSE06-D3(BJ)": 0.53, "rev-vdW-DF2": 0.5, "RPBE": 0.68, "ωB97M-V on a cluster": 0.64}, {"member": "P", "r²SCAN+rVV10": 1.91, "HSE06-D3(BJ)": 1.98, "rev-vdW-DF2": 1.76, "RPBE": 2.65, "ωB97M-V on a cluster": 2.02}], "agreement": {"margin": 0.03, "all methods but RPBE and ωB97M-V on a cluster": {"on_each_member's_sign": {"agree": 6, "disagree": 0}, "on_each_pair's_order": {"agree": 15, "disagree": 0}}, "all methods": {"on_each_member's_sign": {"agree": 6, "disagree": 0}, "on_each_pair's_order": {"agree": 13, "disagree": 2}}, "HSE06-D3(BJ) against r²SCAN+rVV10": {"on_each_member's_sign": {"agree": 6, "disagree": 0}, "on_each_pair's_order": {"agree": 15, "disagree": 0}, "mean_difference": -0.0217, "mean_absolute_difference_as_percent_of_the_mean_size": 4.9, "mean_absolute_difference_in_changes_between_members_as_percent_of_their_mean_size": 15.6}, "rev-vdW-DF2 against r²SCAN+rVV10": {"on_each_member's_sign": {"agree": 6, "disagree": 0}, "on_each_pair's_order": {"agree": 15, "disagree": 0}, "mean_difference": -0.127, "mean_absolute_difference_as_percent_of_the_mean_size": 8.6, "mean_absolute_difference_in_changes_between_members_as_percent_of_their_mean_size": 11.9}, "RPBE against r²SCAN+rVV10": {"on_each_member's_sign": {"agree": 6, "disagree": 0}, "on_each_pair's_order": {"agree": 13, "disagree": 2}, "mean_difference": 0.275, "mean_absolute_difference_as_percent_of_the_mean_size": 39.5, "mean_absolute_difference_in_changes_between_members_as_percent_of_their_mean_size": 119.6}, "ωB97M-V on a cluster against r²SCAN+rVV10": {"on_each_member's_sign": {"agree": 6, "disagree": 0}, "on_each_pair's_order": {"agree": 15, "disagree": 0}, "mean_difference": 0.0483, "mean_absolute_difference_as_percent_of_the_mean_size": 5.8, "mean_absolute_difference_in_changes_between_members_as_percent_of_their_mean_size": 16.4}}}, {"quantity": "the saddle's energy from the gas, in eV", "methods_and_checks": ["Plane-wave PAW DFT on slabs in VASP 6.6.1, with no zero-point terms. A learned potential proposed the structures, r²SCAN+rVV10 converged them, and any other method is a single point on those. This sort of step missed our check against measurements. Against 4 measured apparent activation energies, of silanes with silica's OH and of water with Al–CH₃, with zero-point terms added, r²SCAN+rVV10 was off by 0.27 eV on average (31% of their mean size), and too low in 2. On the same structures the error was 0.26 eV (30%) in HSE06-D3(BJ), 0.28 eV (33%) in rev-vdW-DF2, 0.48 eV (56%) in RPBE. Of 5 differences over 0.3 eV between those cases, r²SCAN+rVV10 had the right sign in 3, and was off by 0.45 eV (55%) on average. One reference was measured in supercritical CO₂, and one is our slope through two measured rates. No barrier of a metal precursor, or on a nitride, was checked. As a rough test of energies, one molecule's ligand exchanges in r²SCAN+rVV10 released this share of a whole cycle's measured heat, which includes the film's condensation: 72% for Al₂O₃. These checks, and any counts of repeated searches, are from calculations in our DFT code, another code. On our DFT code's structures for 81 cases, VASP's barriers and energies differed from that code's by a mean 0.016 eV in r²SCAN+rVV10 (1.4% of their mean size), by 0.009 eV or less in HSE06-D3(BJ) and RPBE (under 1%), and by 0.031 eV in rev-vdW-DF2 (3%). In the 38 quickest of 64 cases that were repeated whole, r²SCAN+rVV10's values differed by a median 0.013 eV (1%). But three of those searches ended with another path or site, and had values up to fourfold, or 1.5 eV, apart. RPBE has no dispersion term, so can put a state that dispersion binds, as it does a large adsorbed molecule, far too high. The methods' agreement is therefore also counted without it. A value “on a cluster” is a hybrid's on the slab, corrected to the named method on a cluster that is cut from it, and so isn't independent of that hybrid's."], "members": [{"member": "Al (monomer)", "note": "Its own record lists a doubt. Its largest rise ends at a product far above its lowest.", "r²SCAN+rVV10": -0.84, "HSE06-D3(BJ)": -0.86, "rev-vdW-DF2": -0.69, "RPBE": 0.86, "ωB97M-V on a cluster": -0.71}, {"member": "As", "note": "Its own record lists a doubt.", "r²SCAN+rVV10": 0.66, "HSE06-D3(BJ)": 0.67, "rev-vdW-DF2": 0.65, "RPBE": 2.0, "ωB97M-V on a cluster": 0.78}, {"member": "B", "r²SCAN+rVV10": 1.33, "HSE06-D3(BJ)": 1.34, "rev-vdW-DF2": 1.4, "RPBE": 3.13, "ωB97M-V on a cluster": 1.39}, {"member": "Ga (monomer)", "r²SCAN+rVV10": -0.63, "HSE06-D3(BJ)": -0.62, "rev-vdW-DF2": -0.45, "RPBE": 1.1, "ωB97M-V on a cluster": -0.48}, {"member": "In (monomer)", "r²SCAN+rVV10": -0.97, "HSE06-D3(BJ)": -1.02, "rev-vdW-DF2": -0.78, "RPBE": 0.68, "ωB97M-V on a cluster": -0.89}, {"member": "P", "r²SCAN+rVV10": 1.24, "HSE06-D3(BJ)": 1.29, "rev-vdW-DF2": 1.18, "RPBE": 2.65, "ωB97M-V on a cluster": 1.35}], "agreement": {"margin": 0.03, "all methods but RPBE and ωB97M-V on a cluster": {"on_each_member's_sign": {"agree": 6, "disagree": 0}, "on_each_pair's_order": {"agree": 15, "disagree": 0}}, "all methods": {"on_each_member's_sign": {"agree": 3, "disagree": 3}, "on_each_pair's_order": {"agree": 15, "disagree": 0}}, "HSE06-D3(BJ) against r²SCAN+rVV10": {"on_each_member's_sign": {"agree": 6, "disagree": 0}, "on_each_pair's_order": {"agree": 15, "disagree": 0}, "mean_difference": 0.00167, "mean_absolute_difference_as_percent_of_the_mean_size": 2.6, "mean_absolute_difference_in_changes_between_members_as_percent_of_their_mean_size": 3.1}, "rev-vdW-DF2 against r²SCAN+rVV10": {"on_each_member's_sign": {"agree": 6, "disagree": 0}, "on_each_pair's_order": {"agree": 15, "disagree": 0}, "mean_difference": 0.0867, "mean_absolute_difference_as_percent_of_the_mean_size": 11.6, "mean_absolute_difference_in_changes_between_members_as_percent_of_their_mean_size": 10.0}, "RPBE against r²SCAN+rVV10": {"on_each_member's_sign": {"agree": 3, "disagree": 3}, "on_each_pair's_order": {"agree": 15, "disagree": 0}, "mean_difference": 1.6, "mean_absolute_difference_as_percent_of_the_mean_size": 169.8, "mean_absolute_difference_in_changes_between_members_as_percent_of_their_mean_size": 17.4}, "ωB97M-V on a cluster against r²SCAN+rVV10": {"on_each_member's_sign": {"agree": 6, "disagree": 0}, "on_each_pair's_order": {"agree": 15, "disagree": 0}, "mean_difference": 0.108, "mean_absolute_difference_as_percent_of_the_mean_size": 11.5, "mean_absolute_difference_in_changes_between_members_as_percent_of_their_mean_size": 3.2}}}, {"quantity": "the adsorption energy, in eV", "methods_and_checks": ["Plane-wave PAW DFT on slabs in VASP 6.6.1, with no zero-point terms. A learned potential proposed the structures, r²SCAN+rVV10 converged them, and any other method is a single point on those. This sort of step missed our check against measurements. Against 4 measured apparent activation energies, of silanes with silica's OH and of water with Al–CH₃, with zero-point terms added, r²SCAN+rVV10 was off by 0.27 eV on average (31% of their mean size), and too low in 2. On the same structures the error was 0.26 eV (30%) in HSE06-D3(BJ), 0.28 eV (33%) in rev-vdW-DF2, 0.48 eV (56%) in RPBE. Of 5 differences over 0.3 eV between those cases, r²SCAN+rVV10 had the right sign in 3, and was off by 0.45 eV (55%) on average. One reference was measured in supercritical CO₂, and one is our slope through two measured rates. No barrier of a metal precursor, or on a nitride, was checked. As a rough test of energies, one molecule's ligand exchanges in r²SCAN+rVV10 released this share of a whole cycle's measured heat, which includes the film's condensation: 72% for Al₂O₃. These checks, and any counts of repeated searches, are from calculations in our DFT code, another code. On our DFT code's structures for 81 cases, VASP's barriers and energies differed from that code's by a mean 0.016 eV in r²SCAN+rVV10 (1.4% of their mean size), by 0.009 eV or less in HSE06-D3(BJ) and RPBE (under 1%), and by 0.031 eV in rev-vdW-DF2 (3%). In the 38 quickest of 64 cases that were repeated whole, r²SCAN+rVV10's values differed by a median 0.013 eV (1%). But three of those searches ended with another path or site, and had values up to fourfold, or 1.5 eV, apart. RPBE has no dispersion term, so can put a state that dispersion binds, as it does a large adsorbed molecule, far too high. The methods' agreement is therefore also counted without it. A value “on a cluster” is a hybrid's on the slab, corrected to the named method on a cluster that is cut from it, and so isn't independent of that hybrid's."], "members": [{"member": "Al (monomer)", "note": "Its own record lists a doubt. Its largest rise ends at a product far above its lowest.", "r²SCAN+rVV10": -1.43, "HSE06-D3(BJ)": -1.46, "rev-vdW-DF2": -1.22, "RPBE": 0.26, "ωB97M-V on a cluster": -1.45}, {"member": "As", "note": "Its own record lists a doubt.", "r²SCAN+rVV10": -0.65, "HSE06-D3(BJ)": -0.72, "rev-vdW-DF2": -0.53, "RPBE": 0.5, "ωB97M-V on a cluster": -0.69}, {"member": "B", "r²SCAN+rVV10": -0.8, "HSE06-D3(BJ)": -0.77, "rev-vdW-DF2": -0.7, "RPBE": 0.47, "ωB97M-V on a cluster": -0.78}, {"member": "Ga (monomer)", "r²SCAN+rVV10": -1.23, "HSE06-D3(BJ)": -1.22, "rev-vdW-DF2": -0.99, "RPBE": 0.49, "ωB97M-V on a cluster": -1.24}, {"member": "In (monomer)", "r²SCAN+rVV10": -1.47, "HSE06-D3(BJ)": -1.53, "rev-vdW-DF2": -1.23, "RPBE": 0.18, "ωB97M-V on a cluster": -1.54}, {"member": "P", "r²SCAN+rVV10": -0.67, "HSE06-D3(BJ)": -0.7, "rev-vdW-DF2": -0.58, "RPBE": 0.28, "ωB97M-V on a cluster": -0.67}], "agreement": {"margin": 0.03, "all methods but RPBE and ωB97M-V on a cluster": {"on_each_member's_sign": {"agree": 6, "disagree": 0}, "on_each_pair's_order": {"agree": 13, "disagree": 0, "too_close_to_tell": 2}}, "all methods": {"on_each_member's_sign": {"agree": 0, "disagree": 6}, "on_each_pair's_order": {"agree": 7, "disagree": 2, "too_close_to_tell": 6}}, "HSE06-D3(BJ) against r²SCAN+rVV10": {"on_each_member's_sign": {"agree": 6, "disagree": 0}, "on_each_pair's_order": {"agree": 14, "disagree": 0, "too_close_to_tell": 1}, "mean_difference": -0.025, "mean_absolute_difference_as_percent_of_the_mean_size": 3.7, "mean_absolute_difference_in_changes_between_members_as_percent_of_their_mean_size": 10.4}, "rev-vdW-DF2 against r²SCAN+rVV10": {"on_each_member's_sign": {"agree": 6, "disagree": 0}, "on_each_pair's_order": {"agree": 13, "disagree": 0, "too_close_to_tell": 2}, "mean_difference": 0.167, "mean_absolute_difference_as_percent_of_the_mean_size": 16.0, "mean_absolute_difference_in_changes_between_members_as_percent_of_their_mean_size": 18.5}, "RPBE against r²SCAN+rVV10": {"on_each_member's_sign": {"agree": 0, "disagree": 6}, "on_each_pair's_order": {"agree": 8, "disagree": 2, "too_close_to_tell": 5}, "mean_difference": 1.41, "mean_absolute_difference_as_percent_of_the_mean_size": 134.9, "mean_absolute_difference_in_changes_between_members_as_percent_of_their_mean_size": 85.9}, "ωB97M-V on a cluster against r²SCAN+rVV10": {"on_each_member's_sign": {"agree": 6, "disagree": 0}, "on_each_pair's_order": {"agree": 14, "disagree": 0, "too_close_to_tell": 1}, "mean_difference": -0.02, "mean_absolute_difference_as_percent_of_the_mean_size": 2.6, "mean_absolute_difference_in_changes_between_members_as_percent_of_their_mean_size": 8.5}}}, {"quantity": "the reaction energy, in eV", "methods_and_checks": ["Plane-wave PAW DFT on slabs in VASP 6.6.1, with no zero-point terms. A learned potential proposed the structures, r²SCAN+rVV10 converged them, and any other method is a single point on those. This sort of step missed our check against measurements. Against 4 measured apparent activation energies, of silanes with silica's OH and of water with Al–CH₃, with zero-point terms added, r²SCAN+rVV10 was off by 0.27 eV on average (31% of their mean size), and too low in 2. On the same structures the error was 0.26 eV (30%) in HSE06-D3(BJ), 0.28 eV (33%) in rev-vdW-DF2, 0.48 eV (56%) in RPBE. Of 5 differences over 0.3 eV between those cases, r²SCAN+rVV10 had the right sign in 3, and was off by 0.45 eV (55%) on average. One reference was measured in supercritical CO₂, and one is our slope through two measured rates. No barrier of a metal precursor, or on a nitride, was checked. As a rough test of energies, one molecule's ligand exchanges in r²SCAN+rVV10 released this share of a whole cycle's measured heat, which includes the film's condensation: 72% for Al₂O₃. These checks, and any counts of repeated searches, are from calculations in our DFT code, another code. On our DFT code's structures for 81 cases, VASP's barriers and energies differed from that code's by a mean 0.016 eV in r²SCAN+rVV10 (1.4% of their mean size), by 0.009 eV or less in HSE06-D3(BJ) and RPBE (under 1%), and by 0.031 eV in rev-vdW-DF2 (3%). In the 38 quickest of 64 cases that were repeated whole, r²SCAN+rVV10's values differed by a median 0.013 eV (1%). But three of those searches ended with another path or site, and had values up to fourfold, or 1.5 eV, apart. RPBE has no dispersion term, so can put a state that dispersion binds, as it does a large adsorbed molecule, far too high. The methods' agreement is therefore also counted without it. A value “on a cluster” is a hybrid's on the slab, corrected to the named method on a cluster that is cut from it, and so isn't independent of that hybrid's."], "members": [{"member": "Al (monomer)", "note": "Its own record lists a doubt. Its largest rise ends at a product far above its lowest.", "r²SCAN+rVV10": -1.07, "HSE06-D3(BJ)": -1.16, "rev-vdW-DF2": -0.94, "RPBE": 0.05}, {"member": "As", "note": "Its own record lists a doubt.", "r²SCAN+rVV10": -0.48, "HSE06-D3(BJ)": -0.63, "rev-vdW-DF2": -0.39, "RPBE": 0.28, "ωB97M-V on a cluster": -0.62}, {"member": "B", "r²SCAN+rVV10": -0.05, "HSE06-D3(BJ)": -0.12, "rev-vdW-DF2": 0.03, "RPBE": 0.68, "ωB97M-V on a cluster": -0.09}, {"member": "Ga (monomer)", "note": "In RPBE another of its products lies lower.", "r²SCAN+rVV10": -0.84, "HSE06-D3(BJ)": -0.89, "rev-vdW-DF2": -0.66, "RPBE": 0.28}, {"member": "In (monomer)", "note": "In RPBE another of its products lies lower.", "r²SCAN+rVV10": -1.54, "HSE06-D3(BJ)": -1.62, "rev-vdW-DF2": -1.23, "RPBE": 0.12}, {"member": "P", "r²SCAN+rVV10": -0.49, "HSE06-D3(BJ)": -0.58, "rev-vdW-DF2": -0.4, "RPBE": 0.27, "ωB97M-V on a cluster": -0.56}], "agreement": {"margin": 0.03, "all methods but RPBE and ωB97M-V on a cluster": {"on_each_member's_sign": {"agree": 5, "disagree": 0, "too_close_to_tell": 1}, "on_each_pair's_order": {"agree": 14, "disagree": 0, "too_close_to_tell": 1}}, "all methods": {"on_each_member's_sign": {"agree": 0, "disagree": 6}, "on_each_pair's_order": {"agree": 11, "disagree": 1, "too_close_to_tell": 3}}, "HSE06-D3(BJ) against r²SCAN+rVV10": {"on_each_member's_sign": {"agree": 6, "disagree": 0}, "on_each_pair's_order": {"agree": 14, "disagree": 0, "too_close_to_tell": 1}, "mean_difference": -0.0883, "mean_absolute_difference_as_percent_of_the_mean_size": 11.9, "mean_absolute_difference_in_changes_between_members_as_percent_of_their_mean_size": 6.0}, "rev-vdW-DF2 against r²SCAN+rVV10": {"on_each_member's_sign": {"agree": 5, "disagree": 0, "too_close_to_tell": 1}, "on_each_pair's_order": {"agree": 14, "disagree": 0, "too_close_to_tell": 1}, "mean_difference": 0.147, "mean_absolute_difference_as_percent_of_the_mean_size": 19.7, "mean_absolute_difference_in_changes_between_members_as_percent_of_their_mean_size": 15.3}, "RPBE against r²SCAN+rVV10": {"on_each_member's_sign": {"agree": 0, "disagree": 6}, "on_each_pair's_order": {"agree": 11, "disagree": 1, "too_close_to_tell": 3}, "mean_difference": 1.03, "mean_absolute_difference_as_percent_of_the_mean_size": 137.6, "mean_absolute_difference_in_changes_between_members_as_percent_of_their_mean_size": 63.6}, "ωB97M-V on a cluster against r²SCAN+rVV10": {"on_each_member's_sign": {"agree": 3, "disagree": 0}, "on_each_pair's_order": {"agree": 2, "disagree": 0, "too_close_to_tell": 1}, "mean_difference": -0.0833, "mean_absolute_difference_as_percent_of_the_mean_size": 24.5, "mean_absolute_difference_in_changes_between_members_as_percent_of_their_mean_size": 22.7}}}]}